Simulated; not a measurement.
{"formula": "Zn2MoO4(TeO3)", "space_group": "P2_1", "property": "the gap in a hybrid made for molecules, with unscreened exchange at long range", "method": {"name": "a long-range corrected hybrid, starting from the crystal as relaxed in r²SCAN", "program": "dft", "settings": {"hybrid": "CAM-B3LYP"}, "run_in": "CAM-B3LYP", "as_run": ["The DFT code calculated the crystal as relaxed in r²SCAN, with no atom moved, in CAM-B3LYP, which has 19% exact exchange at short range and 65% at long range, with parameters fitted to molecules."], "in_general": "CAM-B3LYP (Yanai et al., 2004) and LC-ωPBE (Vydrov and Scuseria, 2006) lack a crystal's screening. Spin–orbit coupling and zero-point motion are left out. Allowing for those, in our tests CAM-B3LYP's gaps were 1 to 3 eV too wide in semiconductors and main-group oxides, and LC-ωPBE's 4 to 5, reaching 5 and 7 with partly filled d shells. CAM-B3LYP was within about 1 eV in alkali halides and alkaline-earth fluorides. The DFT code gives the levels and the moments. Our own scripts find the band edges, taking levels between the k-mesh's points from a like hybrid of shorter range."}, "notes": ["The DFT code calculated the crystal as relaxed in r²SCAN, with no atom moved, in CAM-B3LYP, which has 19% exact exchange at short range and 65% at long range, with parameters fitted to molecules."], "values": {"band_gap_by_CAM-B3LYP_in_eV": 7.88}, "structure": {"cell": {"a": 5.163, "b": 8.43, "c": 7.267, "beta": 99.53}, "sites": [["Zn", "2a", 0.0233, 0, 0.2616], ["Zn", "2a", 0.4476, 0.176, 0.9859], ["Mo", "2a", 0.4227, 0.67, 0.4832], ["Te", "2a", 0.0141, 0.8886, 0.8574], ["O", "2a", 0.1882, 0.346, 0.954], ["O", "2a", 0.2057, 0.6972, 0.8689], ["O", "2a", 0.2212, 0.5204, 0.5522], ["O", "2a", 0.2454, 0.8484, 0.4473], ["O", "2a", 0.2522, 0.9891, 0.0487], ["O", "2a", 0.2872, 0.1935, 0.3453], ["O", "2a", 0.4966, 0.1096, 0.7337]], "relaxed_in": "r²SCAN", "starting_structure": "a measured one from the Crystallography Open Database"}, "notes_on_the_results": {"notes": ["Band gap (CAM-B3LYP): 7.88 eV, direct, at Γ. r²SCAN's own gap is 3.82 eV, from a point near k = (0, 0.33, 0) to Γ, and its least direct gap is 3.84 eV. Here k is in the reciprocal axes of the conventional cell."]}, "run_times": {"this_calculation": ["CAM-B3LYP single point (22 atoms, 20 k-points): 1.9 min on 16 vCPUs (Intel Xeon).", "The DFT code, double-range-separated hybrid single point with band energies (22 atoms, 20 k-points, bands at 7 k-points): 2.3 min on 16 vCPUs (Intel Xeon).", "Together these used 67 vCPU-minutes."]}}